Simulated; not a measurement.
{"formula": "Ca3N2", "space_group": "P-3m1", "property": "band gap", "method": {"name": "HSE06, without phonons or spin–orbit coupling, but for the values that name the coupling", "program": "dft", "known_error": "In our tests on 150 semiconductors to which it gave 1 to 4 eV, HSE06 missed the measured gap by 0.3 eV on average, and was up to about 1 eV too narrow in ionic ones."}, "caution": "The crystal's structure or ground state is in some doubt; see the notes after the results.", "structure": {"cell": {"a": 3.881, "c": 6.566}, "sites": [["Ca", "1a", 0, 0, 0], ["Ca", "2d", "1/3", "2/3", 0.3393], ["N", "2d", "1/3", "2/3", 0.763]], "relaxed_in": "r²SCAN", "starting_structure": "a calculated one from the Alexandria database"}, "values": {"band_gap_eV": 2.82, "gap_type": "indirect", "valence_top_at": "M", "conduction_bottom_at": "Γ", "least_direct_gap_eV": 2.95, "least_direct_gap_at": "Γ", "band_gap_with_spin_orbit_eV": 2.82}, "measured": ["Measured on Ca3N2 (α, anti-bixbyite, Ia-3): band gap 1.55 eV."], "ground_state": {"method": "r²SCAN", "program": "dft", "energy_above_hull_meV_per_atom": 87, "band_gap_eV": 2.23, "magnetic_order": "none"}, "notes_on_the_results": {"notes": ["Spin–orbit coupling doesn't change the gap in r²SCAN on this structure, and so is taken not to change HSE06's.", "The remaining notes are on the crystal's structure and ground state.", "The crystal lies 87 meV per atom above another structure of this formula, one from the Materials Project in space group Ia-3."]}, "run_times": {"this_property": ["HSE06 single point with band energies (5 atoms, 144 k-points, bands at 1 k-point): 6 s on 16 vCPUs (Intel Xeon).", "r²SCAN+SOC single point with band energies (5 atoms, 144 k-points, with a search for the band edges over many further k-points): 4 s on 16 vCPUs (Intel Xeon).", "Together these used 2.7 vCPU-minutes.", "Of these, the runs added for a study of the band edges with spin–orbit coupling (methods run: r²SCAN+SOC) used 64 vCPU-seconds.", "A calculation may also rest on runs that weren't added for it."]}}